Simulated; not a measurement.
{"formula": "Sr3Ta2VO9", "space_group": "P-3m1", "property": "refractive index and optical absorption", "method": {"name": "r²SCAN+U by independent particles, moved to HSE06's gap, without excitons, local fields, phonons or spin–orbit coupling", "program": "dft", "known_error": "We have no test on magnets, and in our tests on 54 other crystals with direct gaps over 1.2 eV, it missed the refractive index measured below the gap by 3% on average."}, "notes": ["In a magnet one shift for all transitions is crude, and those within an ion's own shell, which colour many such crystals, are missing. Its magnetic order, with its orbitals, has less symmetry than the given structure, and so adds to any difference between polarisations. Domains, or warmth, would average that part out.", "HSE06 can hold up moments and open a false gap in a compound that is really a metal, as many with one d electron or a mixed valence are.", "The onsets share the error of HSE06's gap. In our tests on seven magnetic oxides of Ti or V, HSE06's gap was 0.9 to 2.2 eV wider than the measured one.", "The remaining notes are on the crystal's structure and ground state.", "In our tests on oxides, the gap in r²SCAN with a U missed measured ones by 0.5 eV on average, and was about as often too wide as too narrow.", "r²SCAN+U can choose the wrong magnetic order, or give one to a crystal that really has none."], "caution": "Some of these results are doubtful; see the notes after them.", "structure": {"cell": {"a": 5.664, "c": 6.97}, "sites": [["Sr", "1a", 0, 0, 0], ["Sr", "2d", "1/3", "2/3", 0.3393], ["Ta", "2d", "1/3", "2/3", 0.8236], ["V", "1b", 0, 0, 0.5], ["O", "3e", 0.5, 0, 0], ["O", "6i", 0.1694, 0.8306, 0.6724]], "relaxed_in": "r²SCAN+U (U = 1 eV on V)", "starting_structure": "a calculated one from the Alexandria database"}, "values": {"refractive_index_at_long_wavelengths": 2.41, "electronic_permittivity": 5.82, "refractive_index_at_589_nm": 3.74, "refractive_index_at_589_nm_by_polarisation": {"across c": 3.49, "along c": 4.22}, "birefringence_at_long_wavelengths": 0.094, "birefringence_at_589_nm": 1.004, "abbe_number": null, "onset_of_direct_absorption_at_1_per_μm_eV": 2.01, "onset_above_band_gap_eV": 0.48, "onset_of_direct_absorption_at_10_per_μm_eV": 2.13, "direct_absorption_at_589_nm_per_μm": 6.5, "efficiency_of_an_ideal_solar_cell_0.5_μm_thick_by_direct_absorption_percent": 16.9}, "ground_state": {"method": "r²SCAN+U", "program": "dft", "energy_above_hull_meV_per_atom": 0, "magnetic_order": "antiferromagnetic"}, "notes_on_the_results": {"notes": ["Every transition is moved up by 0.59 eV, which makes the least direct gap 1.81 eV, as in HSE06. The band gap in HSE06 is 1.53 eV, and without phonons nothing is absorbed between the two.", "The transition across r²SCAN+U's least direct gap is forbidden or nearly so: its Kane energy 2|p|²/m is under 0.01 eV. No transition at that point up to 3.0 eV higher has a mean Kane energy of 1 eV.", "Some polarisation reaches 1 per μm at 1.98 eV, and at 2.13 eV all of them do, a spread of 0.15 eV. By axis, it is first reached at 2.04 eV across c and 1.98 eV along c.", "Up to 9 eV, the mean ε₂, smoothed, has peaks of 13 at 2.3 eV and 5.4 at 7.1 eV.", "Light of 589 nm lies above the direct gap, so the index there is the real part of a complex one, which we haven't tested and which can change fast with the wavelength. The mean index doesn't rise from 656 nm to 486, where it is 3.01 and 1.34, so it has no Abbe number.", "Sunlight (AM1.5G) offers 28.0 mA/cm² above the band gap of 1.53 eV, of which a film 500 nm thick on a mirror, with no reflection at its front, absorbs 15.1 by direct transitions. With only the radiative loss of a perfect absorber with that gap, a film's efficiency would be 16.9%.", "The order of its spins splits polarisations that the given structure makes alike, so the spread of the onsets is unsure, and the birefringence may owe something to that order.", "The remaining notes are on the crystal's structure and ground state.", "The lowest calculated mixture of competing phases rests on the fitted energy of V, with which that metal's compounds are usually off by 0.1 eV for each of its atoms, and seldom by over 0.3. Alloys and other metal-rich compounds of V are left out in r²SCAN+U, and one of them might lower the mixture.", "A non-collinear magnetic order, of which none was calculated, is likely to be lower."]}, "run_times": {"this_property": ["HSE06 single point with band energies (30 atoms, 18 k-points, bands at 10 k-points, spin-polarised): 2.2 min on 16 vCPUs (AMD EPYC).", "r²SCAN+U single point with independent-particle optics, 2 runs (30 atoms, 96 k-points, spin-polarised): 74 s (1 k-point for the optics, 98 empty bands) and 85 min (146 empty bands) on 16 vCPUs (AMD EPYC).", "Together these used 24 vCPU-hours."]}}